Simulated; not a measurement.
{"formula": "C14H9Cu2N5S2", "space_group": "P-1", "property": "band gap under pressure", "method": {"name": "r²SCAN+rVV10, from cells of slightly less and more volume with the shape and atoms relaxed, at 0 K", "program": "dft", "known_error": "In our tests of r²SCAN on nine mostly stiff crystals without moments, the gap's dE/d ln V was on average 1.0 eV from the measured one and its dE/dP 7 meV per GPa, though a soft crystal's error per GPa can be many times that."}, "notes": ["Its molecules, chains or layers are only weakly bound to one another, so the modulus, and any slope per GPa, is rough.", "The remaining notes are on the crystal's structure and ground state.", "r²SCAN+rVV10 puts Cu's and Ag's filled d levels too high, so such a compound's gap is typically 0.6 to 1.1 eV too narrow, and can close."], "caution": "Some of these results are doubtful; see the notes after them.", "structure": {"cell": {"a": 8.702, "b": 8.656, "c": 9.191, "alpha": 82.03, "beta": 89.35, "gamma": 84.2}, "sites": [["Cu", "2i", 0.0414, 0.3605, 0.2803], ["Cu", "2i", 0.3473, 0.3199, 0.6749], ["C", "2i", 0.049, 0.8413, 0.4529], ["C", "2i", 0.1239, 0.3639, 0.9603], ["C", "2i", 0.1498, 0.91, 0.3521], ["C", "2i", 0.1779, 0.8591, 0.9714], ["C", "2i", 0.2136, 0.9867, 0.8735], ["C", "2i", 0.2465, 0.7457, 0.615], ["C", "2i", 0.2902, 0.7357, 0.0222], ["C", "2i", 0.3073, 0.8935, 0.385], ["C", "2i", 0.3547, 0.8097, 0.5205], ["C", "2i", 0.3658, 0.9884, 0.8253], ["C", "2i", 0.3827, 0.4832, 0.3601], ["C", "2i", 0.4203, 0.962, 0.2851], ["C", "2i", 0.4427, 0.7361, 0.9764], ["C", "2i", 0.4777, 0.8644, 0.8772], ["N", "2i", 0.0946, 0.7596, 0.5831], ["N", "2i", 0.1227, 0.3378, 0.0894], ["N", "2i", 0.3883, 0.0988, 0.1934], ["N", "2i", 0.4324, 0.0954, 0.7247], ["N", "2i", 0.4884, 0.5479, 0.3132], ["H", "2i", 0.0739, 0.148, 0.5706], ["H", "2i", 0.0602, 0.8527, 0.009], ["H", "2i", 0.1055, 0.974, 0.249], ["H", "2i", 0.1278, 0.0822, 0.8338], ["H", "2i", 0.2567, 0.6384, 0.0992], ["H", "2i", 0.2809, 0.6802, 0.7206], ["H", "2i", 0.2863, 0.1683, 0.185], ["H", "2i", 0.4753, 0.796, 0.5521], ["H", "2i", 0.4704, 0.3584, -0.0165], ["S", "2i", 0.1174, 0.3969, 0.7805], ["S", "2i", 0.2406, 0.3903, 0.4371]], "relaxed_in": "r²SCAN+rVV10", "starting_structure": "a measured one from the Crystallography Open Database"}, "values": {"gap_slope_with_pressure_meV_per_GPa": -47.7, "gap_slope_with_log_volume_eV": 0.99, "least_direct_gap_slope_with_log_volume_eV": 0.92, "hydrostatic_bulk_modulus_GPa": 20.8}, "ground_state": {"method": "r²SCAN+rVV10", "program": "dft", "energy_above_hull_meV_per_atom": 213, "band_gap_eV": 1.23, "magnetic_order": "none"}, "notes_on_the_results": {"notes": ["With 2% less and more volume (steps of 0.02 in ln V), and the shape and atoms relaxed, the pressure changes by +0.45 and −0.38 GPa, which is a bulk modulus of 20.8 GPa. Each 1% of volume changes a by 0.00%, b by 0.82% and c by 0.29%, and the angles too.", "The r²SCAN+rVV10 gap changes by −21 meV when squeezed and by +19 meV when stretched, so dE/d ln V is 0.99 eV and dE/dP is −47.7 meV per GPa.", "The least direct gap changes by −21 meV when squeezed and by +16 meV when stretched, so its dE/d ln V is 0.92 eV and its dE/dP is −44.3 meV per GPa.", "A slope of under 1 eV in the volume is within the method's error, so even its sign is unsure.", "The remaining notes are on the crystal's structure and ground state.", "Its volume ends 6% smaller than in the measured structure from which it began. The calculation leaves out thermal and zero-point expansion."]}, "run_times": {"this_property": ["r²SCAN+rVV10 relaxation in a fixed cell, 11 runs (64 atoms, 60 k-points): from 55 s (1 step) to 5.3 min (9 steps) on 16 vCPUs (Intel Xeon), summing to 28 min.", "r²SCAN+rVV10 single point with band energies, 3 runs (64 atoms, 16 k-points): from 25 s (bands at 58 k-points) to 80 s (bands at 59 k-points) on 16 vCPUs, summing to 2.6 min.", "Together these used 8.3 vCPU-hours."]}}